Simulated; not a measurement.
{"formula": "CsUSeS", "space_group": "R3m", "property": "plasma frequency and Fermi velocity", "method": {"name": "r²SCAN+rVV10", "program": "The DFT code and BoltzTraP2 26.3.1", "known_error": "In our tests on 28 metals, its plasma frequencies missed the measured ones by 13% in the median and were mostly too high, most of all in the magnets Fe and FeSn, at 1.7 and 2.6 times the measured."}, "notes": ["BoltzTraP2 interpolated the bands from 4336 irreducible k-points. The sums over the Fermi surface are at 300 K, without spin–orbit coupling. The plasma frequency is Drude's, unscreened. All electrons are taken to have one mean free path λ, which isn't calculated. Correlations that make electrons heavier are left out.", "In reality an actinide's 5f bands are much changed by spin–orbit coupling and by correlation, which are left out, so these figures are only a rough guide wherever those bands reach the Fermi level.", "These are the figures of the magnetic order that is given, and can change much with that order.", "The remaining notes are on the crystal's structure and ground state.", "A partly filled 5f shell has several states in r²SCAN, and a calculation can end in one that is up to 0.1 eV per atom above the lowest, with another gap and another ranking of the magnetic orders.", "The ground state's moments on uranium are the spins alone, without the orbital moments that spin–orbit coupling brings. The real moments on uranium, and their order, may be quite different, or they may vanish.", "r²SCAN puts the filled 5f levels of uranium too high and the empty ones too low, which can close a gap, and then makes its magnetic order unreliable.", "r²SCAN+rVV10 can give a metal moments that are too large, or that the real one lacks, and can choose the wrong order."], "caution": "Some of these results are doubtful; see the notes after them.", "values": {"plasma_frequency_eV": 0.81, "rms_fermi_velocity_1e5_m_per_s": 2.9, "resistivity_times_mean_free_path_1e-16_ohm_m2": 246, "lowest_plasma_frequency_eV": 0.28, "highest_plasma_frequency_eV": 0.97, "resistivity_times_mean_free_path_along_best_axis_1e-16_ohm_m2": 172, "resistivity_times_mean_free_path_along_worst_axis_1e-16_ohm_m2": null, "spin_polarisation_of_current_percent": 100}, "structure": {"cell": {"a": 4.194, "c": 25.001}, "sites": [["Cs", "3a", 0, 0, 0], ["U", "3a", 0, 0, 0.1737], ["Se", "3a", 0, 0, 0.773], ["S", "3a", 0, 0, 0.5669]], "relaxed_in": "r²SCAN+rVV10", "starting_structure": "a calculated one from the Alexandria database"}, "ground_state": {"method": "r²SCAN+rVV10", "program": "dft", "energy_above_hull_meV_per_atom": 21, "magnetic_order": "ferromagnetic", "kind_of_order_is_decided_in_this_method": false}, "notes_on_the_results": {"notes": ["The plasma frequency is 0.97 eV in the ab plane and 0.28 along c, with a root mean square of 0.81.", "The resistivity times λ is 172 × 10⁻¹⁶ Ω m² in the ab plane and 1800 along c, with a harmonic mean of 246. A product of over 999 isn't given as a value, since it is only rough, and the k-mesh's noise can make it far too low.", "The mean plasma frequency is 0.81 eV for the majority spin and 0.00 eV for the minority spin, which add in squares. In these sums the two spins have 0.09 and 0.00 states per eV and atom. With one relaxation time, the current's spin polarisation is 100%, in favour of the majority spin.", "In this method it has few carriers, whose number rests on a slight overlap of the bands, so these figures are only rough.", "The remaining notes are on the crystal's structure and ground state.", "The magnetic order is undecided, since the lowest states are too close to rank with confidence.", "The ground state's bands, in r²SCAN+rVV10, touch or overlap only slightly, and that functional can close a real gap.", "Spin–orbit coupling takes the ground state's density of states at the Fermi level from 0.11 to 0.14 per eV per atom."]}, "run_times": {"this_property": ["r²SCAN+rVV10 single point with band energies, 11 runs (4 atoms, 2,048 k-points, spin-polarised): from 35 s (bands at 512 k-points) to 3.7 min (bands at 1,445 k-points) on 16 vCPUs, summing to 19 min.", "BoltzTraP2, band interpolation and Boltzmann transport, 4 runs (4 atoms, 5 bands): from 4 s (213 irreducible k-points) to 31 s (1,513 irreducible k-points) on 4 vCPUs (AMD EPYC), summing to 51 s.", "BoltzTraP2, band interpolation and Boltzmann transport (4 atoms, 5 bands, 4,336 irreducible k-points): 80 s on 32 vCPUs (AMD EPYC).", "Together these used 5.9 vCPU-hours."]}}